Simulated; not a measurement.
{"formula": "Mn2As", "space_group": "Pm", "property": "phonon-limited electrical resistivity", "method": {"name": "An attempt at harmonic phonons and their coupling to each spin's electrons by linear response in PBEsol, without spin–orbit coupling, and then at the Boltzmann equation with the spins held as they came out, whose result our own script scales to the converged plasma energies", "program": "dft"}, "notes": ["Magnons and disorder of the spins are left out. They add to the resistivity and mix the two spins' currents, the more so the nearer the ordering temperature is, which isn't calculated here.", "These numbers are for spins that are held in order, which can itself make directions differ. If the real crystal orders only below 300 K, or not at all, then at 300 K its current isn't polarised, and any disordered moments may scatter more than the phonons do.", "It's in PBEsol since we don't run r²SCAN's linear response on magnets.", "The remaining notes are on the crystal's structure and ground state.", "r²SCAN can give a metal moments that are too large, or that the real one lacks, and can choose the wrong order.", "r²SCAN's large moments on Mn made several metals' volumes over 5% too large in our tests."], "caution": "Some of these results are doubtful; see the notes after them.", "values": {"resistivity_300K_microohm_cm": null}, "structure": {"cell": {"a": 6.475, "b": 3.769, "c": 6.492, "beta": 119.52}, "sites": [["Mn", "1a", 0, 0, 0], ["Mn", "1a", 0.237, 0, 0.7268], ["Mn", "1a", 0.4989, 0, 0.2386], ["Mn", "1b", 0.2468, 0.5, 0.4024], ["Mn", "1b", 0.6552, 0.5, 0.9811], ["Mn", "1b", 0.8378, 0.5, 0.5988], ["As", "1a", 0.5811, 0, 0.6513], ["As", "1a", 0.909, 0, 0.3224], ["As", "1b", 0.2496, 0.5, 0.9908]], "relaxed_in": "r²SCAN", "starting_structure": "a calculated one from the Materials Cloud three-dimensional crystals database, as copied in the data set Massive Atomic Diversity"}, "ground_state": {"method": "r²SCAN", "program": "dft", "energy_above_hull_meV_per_atom": 40, "magnetic_order": "antiferromagnetic", "kind_of_order_is_decided_in_this_method": false}, "notes_on_the_results": {"notes": ["No value is given. PBEsol loses or turns 42% of its moments, so the response would be of another state than the ground state's. Either state may be the real one.", "It is a semimetal or a poor metal, with a plasma energy of 1.20 eV and 1.17 states per eV per atom in PBEsol for both spins together, whose few or slow carriers depend too much on the functional and the mesh. Its Fermi surface has features that are too fine for the mesh. Its electrons' mean free path would be only a few atomic spacings, where the Boltzmann equation fails. The run's numbers follow all the same. They may be far off.", "The DFT code relaxed the crystal again in PBEsol, starting from the ground state's magnetic order, where its volume is 16.8% smaller and its cell's proportions change by 2%. The moments within its atoms' spheres are 44% below the ground state's. Linear response gave its harmonic phonons and their coupling to each spin's electrons, on a mesh that stands for a supercell 12 Å wide.", "With the spins held as they came out, the Boltzmann equation gives a perfect crystal 764 μΩ cm from phonons at 300 K, as the inverse of its mean conductivity. Its principal values are 567, 641 and 1666. The mean free path, weighted by the current, is 0.649 nm. That is so short that a real crystal's resistivity would begin to saturate.", "Carriers, in PBEsol: those of each spin have a plasma energy of 0.85 eV and 0.59 states per eV per atom, with λ = 1.66 and λ_tr = 1.46. λ_tr counts each collision by how much it turns the current.", "The two spins conduct alike along every direction, so the current isn't polarised.", "By Drude's formula, the resistivity is scaled from the plasma energies on the Fermi surface's mesh to the converged ones. On half as many points along each axis of that mesh, it differs by up to 10%. For a spin that carries much of the current, the density of states on the mesh for the Fermi surface is 30% above the converged one, so λ is probably about as much too high. The phonons' own mesh wasn't refined. At q = (0, 0, 0.25), q = (0, 0.5, 0), q = (0, 0.5, 0.25), q = (0.5, 0, −0.25), q = (0.5, 0, −0.5) and q = (0.5, 0.5, −0.25) in the reciprocal axes of the cell that is given, where a distortion would double the magnetic cell, the phonons are merely interpolated, so an instability there could be missed.", "The remaining notes are on the crystal's structure and ground state.", "The crystal's relaxation began in space group P-62m with 9 atoms in the primitive cell, and didn't keep that symmetry.", "The crystal lies 40 meV per atom above another structure of this formula, a measured one (COD 9008324) in space group P4/nmm.", "The magnetic order is undecided, since the lowest states are too close to rank with confidence."], "on_the_method": {"known_error": "It leaves out magnons and disorder of the spins, and in our tests it gave 0.24 to 0.79 times the measured resistivities of seven magnets that are ordered at 300 K, and Fe's current a polarisation of 21%, against 77% measured in a film (arXiv:2412.20531). Those runs had passed the checks that this one failed."}}, "run_times": {"this_property": ["PBEsol single point (18 atoms, 36 k-points, spin-polarised): 20 s on 4 vCPUs (AMD EPYC).", "PBEsol single point (18 atoms, 396 k-points, spin-polarised): 34 s on 16 vCPUs (AMD EPYC).", "PBEsol relaxation, 2 runs (18 atoms, spin-polarised): 17 s (162 k-points, 2 steps) and 56 s (150 k-points, 8 steps) on 16 vCPUs (AMD EPYC).", "PBEsol DFPT electron–phonon coupling with its ground state and Boltzmann resistivity (18 atoms, 162 k-points, 6-point q-mesh, 3,072-point fine k- and q-mesh, spin-polarised): 8.1 h on 60 vCPUs (Intel Xeon).", "Together these used 488 vCPU-hours."]}}